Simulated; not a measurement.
{"formula": "AgPO3", "space_group": "P2_1/c", "property": "electric field gradients and quadrupole couplings", "method": {"name": "r²SCAN", "program": "dft", "known_error": "In our tests on 74 crystals, 83 quadrupole couplings of various elements lay typically 10% from the measured ones, and within 25% four times in five, though small ones can be far off."}, "notes": ["The gradients are for atoms at rest. Vzz is the tensor's principal value of largest size. A coupling is the size of eQVzz/h, for the isotope's tabulated quadrupole moment Q (Stone, IAEA, INDC(NDS)-0833, 2021). A site's number counts its element's sites in the structure's order.", "The remaining notes are on the crystal's structure and ground state.", "A crystal with this formula and space group has been made, but this one began from another, predicted structure, and needn't have the same arrangement of atoms.", "r²SCAN puts Cu's and Ag's filled d levels too high, so such a compound's gap is typically 0.8 to 1.5 eV too narrow, and can close."], "caution": "The crystal's structure or ground state is in some doubt; see the notes after the results.", "values": {"sites": {"Ag": {"Vzz_1e21_V_per_m2": -12.2, "asymmetry": 0.18}, "P": {"Vzz_1e21_V_per_m2": -7.41, "asymmetry": 0.64}, "O1": {"Vzz_1e21_V_per_m2": 6.89, "asymmetry": 0.66, "Vzz_axis": "towards a neighbouring P", "isotope": "17O", "quadrupole_coupling_size_MHz": 4.26, "highest_NQR_line_MHz": 1.19}, "O2": {"Vzz_1e21_V_per_m2": 13.2, "asymmetry": 0.37, "Vzz_axis": "at 24° to its shortest bond (to P)", "isotope": "17O", "quadrupole_coupling_size_MHz": 8.17, "highest_NQR_line_MHz": 2.39}, "O3": {"Vzz_1e21_V_per_m2": 7.98, "asymmetry": 0.39, "Vzz_axis": "towards a neighbouring P", "isotope": "17O", "quadrupole_coupling_size_MHz": 4.94, "highest_NQR_line_MHz": 1.44}}}, "structure": {"cell": {"a": 5.825, "b": 4.278, "c": 11.272, "beta": 109.72}, "sites": [["Ag", "4e", 0.1685, 0.139, 0.4222], ["P", "4e", 0.3563, 0.6277, 0.6709], ["O", "4e", 0.1174, 0.4928, 0.6679], ["O", "4e", 0.4335, 0.6309, 0.2868], ["O", "4e", 0.3842, 0.7256, 0.0565]], "relaxed_in": "r²SCAN", "starting_structure": "a calculated one from the Alexandria database"}, "ground_state": {"method": "r²SCAN", "program": "dft", "energy_above_hull_meV_per_atom": 14, "magnetic_order": "none"}, "notes_on_the_results": {"notes": ["By Löwdin's projections, O1's p orbital along the axis of Vzz holds 1.58 electrons, and the two across it 1.75 each on average; O2's p orbital along the axis of Vzz holds 1.48 electrons, and the two across it 1.80 each on average; O3's p orbital along the axis of Vzz holds 1.57 electrons, and the two across it 1.77 each on average. These counts move charge from anions to cations, so they compare only between sites with like neighbours, and to about 0.03 electron. In our tests such counts followed large changes of a gradient, but not always those of about 10%.", "The remaining notes are on the crystal's structure and ground state.", "The crystal's relaxation moved far from the starting structure.", "The crystal lies 14 meV per atom above another structure of this formula, a measured one (COD 2229539) in space group P2_1/c too but with its atoms arranged differently."]}, "run_times": {"this_property": ["r²SCAN single point with electric field gradients (20 atoms, 150 k-points): 8 s on 16 vCPUs (AMD EPYC).", "r²SCAN single point (20 atoms, 150 k-points): 11 s on 16 vCPUs (AMD EPYC).", "Together these used 5.1 vCPU-minutes."]}}